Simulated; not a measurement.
{"formula": "Cs4In3PuBr12", "space_group": "Im-3m", "property": "magnetic ground state among collinear orders", "method": {"name": "r²SCAN+rVV10", "program": "dft", "known_error": "On compounds of Ce, Yb and the actinides in our tests, it told rightly whether a magnet has a net moment or is an antiferromagnet in 29 of 41, and gave moments to 30 of 43 that have no magnetic order."}, "notes": ["The moments are spins alone, and a site's is that within a sphere whose radius is about 0.4 of its atom's shortest bond.", "The values with spin–orbit coupling rest on a further run, with no atom moved and the spins started along c. All the others leave it out. A small change in an actinide's spin doesn't show that the coupling matters little.", "The polarisation is averaged over about 0.1 eV.", "A partly filled 5f shell has several states in r²SCAN, and a calculation can end in one that is up to 0.1 eV per atom above the lowest, with another gap and another ranking of the magnetic orders. In our tests, r²SCAN's volumes for metals with moments on plutonium ran from 6% too small to 10% too large.", "The moments on plutonium are the spins alone, without the orbital moment, which opposes the spin and is usually as large or larger. The real moments on plutonium, and their order, may be quite different, and in many such metals they vanish. With five 5f electrons plutonium's real moment is about 1 μB at most, and with six it is zero, so a larger spin here doesn't mean a larger real moment.", "DFT can miss strong correlation in the 5f bands of plutonium, so the real states at the Fermi level may be quite different.", "Without a U, r²SCAN+rVV10 can turn an insulating oxide or halide with moments into a metal.", "r²SCAN+rVV10 can give a metal moments that are too large, or that the real one lacks, and can choose the wrong order."], "caution": "Some of these results are doubtful; see the notes after them.", "values": {"magnetic_order": "ferromagnetic", "kind_of_order_is_decided_in_this_method": true, "net_moment_μB_per_formula_unit": 5.08, "magnetisation_T": 0.078, "site_moments_μB": {"Pu": 4.83}, "spin_polarisation_at_fermi_level_percent": 35, "with_spin_orbit": {"sizes_of_spin_moments_μB": {"Pu": 4.63}, "net_spin_moment_μB_per_formula_unit": 4.92}, "without_it_on_the_same_k_points": {"sizes_of_spin_moments_μB": {"Pu": 4.82}, "net_spin_moment_μB_per_formula_unit": 5.07}, "list_of_orders_from_another_structure_or_filling": [{"order": "parallel spins", "energy_meV_per_magnetic_atom": 0}, {"order": "spins opposed in half of the Pu–Pu pairs at 9.95 Å", "energy_meV_per_magnetic_atom": 6.0}, {"order": "spins opposed in all of the Pu–Pu pairs at 9.95 Å", "energy_meV_per_magnetic_atom": 13.5}]}, "structure": {"cell": {"a": 11.494}, "sites": [["Cs", "8c", 0.25, 0.25, 0.25], ["In", "6b", 0, 0.5, 0.5], ["Pu", "2a", 0, 0, 0], ["Br", "12d", 0.25, 0, 0.5], ["Br", "12e", 0.2456, 0, 0]], "relaxed_in": "r²SCAN+rVV10", "starting_structure": "a calculated one from the Alexandria database"}, "ground_state": {"method": "r²SCAN+rVV10", "program": "dft", "energy_above_hull_meV_per_atom": 51}, "notes_on_the_results": {"notes": ["By their coarse meshes of k-points, the list's energies can be several meV off.", "The runs in the list of orders had another structure, spin state or filling of the orbitals than the ground state, so their energies don't measure the coupling of its spins.", "This is the lowest state found from ten collinear starts. The list's distances and energies, per Pu, are from rougher runs with fewer k-points, on one structure close to the final one. With the two compared states relaxed and with the full k-points, the best other state lies 10.0 meV per Pu higher.", "Parallel spins gain 422 meV per Pu on leaving the crystal's symmetry, under which the electrons share a degenerate level's orbitals equally. That comes from filling some of those orbitals rather than others, together with the distortion, and mostly from the filling if the atoms hardly move.", "Spin–orbit coupling, which the search of orders leaves out, splits an f shell's levels by itself, so the real crystal may gain nothing by distorting.", "A distortion to a lower symmetry shifts atoms by up to 0.01 Å, which is averaged out in the structure that is given.", "Spin–orbit coupling takes the ground state's density of states at the Fermi level from 0.10 to 0.07 per eV per atom."]}}